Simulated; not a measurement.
{"formula": "CrB", "space_group": "Cmcm", "property": "relaxed structure and ground state", "method": {"name": "revPBE", "program": "dft", "in_general": "The crystal is relaxed with density functional theory in a plane-wave PAW code, using revPBE, a GGA functional, with spin. DFT starts from a learned potential's guess (PET-MAD or PET-OMat) where that lies near the starting structure, and from the starting structure too where the guess goes far. A few collinear magnetic orders are tried wherever a moment survives, and the relaxation keeps the starting symmetry unless such an order lowers it. All this is at 0 K, for perfectly ordered crystals, without zero-point energy, spin–orbit coupling, a Hubbard U or long-range dispersion forces."}, "values": {"volume_Å3_per_atom": 8.46, "density_g_per_cm3": 6.17, "formation_energy_eV_per_atom": -0.51, "band_gap_eV": 0.0, "magnetic_order": "none"}, "structure": {"cell": {"a": 2.939, "b": 7.868, "c": 2.926}, "sites": [["Cr", "4c", 0, 0.1451, 0.25], ["B", "4c", 0, 0.4354, 0.25]], "relaxed_in": "revPBE", "starting_structure": "a measured one from the Crystallography Open Database", "before_relaxation": {"space_group": "Cmcm", "cell": {"a": 2.969, "b": 7.858, "c": 2.932}, "sites": [["Cr", "4c", 0, 0.1445, 0.25], ["B", "4c", 0, 0.435, 0.25]]}}, "measured": ["Measured at an unlisted temperature: a = 2.969 Å, b = 7.858 Å and c = 2.932 Å (Wyckoff, Crystal Structures, volume 1, 1963; COD 9008948). The relaxed volume is 1.1% smaller. In the measured cell, the relaxed fractional coordinates put every atom within 0.01 Å of its measured place."], "notes_on_the_results": {"notes": ["Relaxed CrB: space group Cmcm, 4 atoms in the primitive cell, 8.46 Å³ per atom, 6.17 g/cm³", "Neighbours: Cr has 7 B (4 at 2.17, 2 at 2.21 and 1 at 2.28 Å) and 10 Cr at 2.65 to 2.94 Å. B has 2 B at 1.78 Å (110° apart) and 7 Cr (4 at 2.17, 2 at 2.21 and 1 at 2.28 Å).", "Formation energy: −0.510 eV per atom, from antiferromagnetic bcc Cr (space group Im-3m) and α-rhombohedral B (space group R-3m).", "Magnetism: no moments. No lower state came from starting with parallel or opposed spins.", "Band gap (revPBE): none, so it is a metal. The density of states at the Fermi level, averaged over about 0.1 eV, is 0.70 per eV per atom."]}, "run_times": {"this_calculation": ["revPBE single point, 21 runs: from 3 s (4 atoms, 972 k-points, light settings) to 11 s (8 atoms, 486 k-points, spin-polarised, light settings) on 4 vCPUs (AMD EPYC), summing to 2.2 min.", "revPBE single point (8 atoms, 486 k-points, spin-polarised, light settings): 4 s on 16 vCPUs (AMD EPYC).", "revPBE relaxation (4 atoms, 1,200 k-points, 6 steps): 8 s on 4 vCPUs (AMD EPYC).", "revPBE relaxation, 3 runs: from 9 s (4 atoms, 6,318 k-points, 7 steps) to 14 s (8 atoms, 486 k-points, spin-polarised, 12 steps) on 16 vCPUs, summing to 34 s.", "revPBE single point with band energies (4 atoms, 1,350 k-points, bands at 876 k-points): 15 s on 4 vCPUs (AMD EPYC).", "Together these used 20 vCPU-minutes."]}}